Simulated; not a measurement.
{"formula": "SbP2", "space_group": "C2/m", "property": "orbital make-up of the electronic states", "method": {"name": "r²SCAN+rVV10, with Löwdin's projections of the states", "program": "our DFT code", "known_error": "In our tests on 61 crystals, our DFT code and VASP agreed within 0.05 eV on a centre and 1 point on a share nine times in ten, but another choice of orbitals often changes a share by 10 to 60% of itself, and typically moves a centre by 0.1 eV, or by 0.3 for an early metal's d and 0.7 for a metal's p."}, "notes": ["Our DFT code projects the states on free atoms' orbitals, made orthogonal by Löwdin's method, and our own script averages over energy, so counts and shares are approximate.", "A shell's centre is the mean energy of the middle 80% of its filled states, over all its element's atoms, and its marks are the means around their 10% and 90% points. Its count includes its share of the bonds, so a formally empty shell has one too.", "Energies are from the Fermi level, and states are counted down to −17 eV. A shell may have gaps between its marks, so its centre is a mean and needn't be a level. Weight in a distant band can pull a mark far out, and the centre too.", "Densities of states are of both spins, and are converged to about 5%, except beside narrow peaks and in dips. Those at the Fermi level are averaged over about 0.1 eV, so beside a steep edge they take in its tail.", "The rest of the states lies in shells that aren't named, such as most elements' outer s, or in no orbital, as between the atoms.", "These states are calculated without spin–orbit coupling, which would split Sb 5p."], "structure": {"cell": {"a": 11.776, "b": 3.213, "c": 8.485, "beta": 112.56}, "sites": [["Sb", "4i", 0.073, 0, 0.1794], ["P", "4i", 0.1273, 0, 0.7612], ["P", "4i", 0.3982, 0, 0.4261]], "relaxed_in": "r²SCAN+rVV10", "starting_structure": "a calculated one from the Alexandria database"}, "values": {"filled_shells": {"Sb 5s": {"electrons_per_atom": 1.8, "centre_eV": -8.78, "lower_mark_eV": -11.4, "upper_mark_eV": -3.5}, "Sb 5p": {"electrons_per_atom": 3.0, "centre_eV": -2.85, "lower_mark_eV": -7.7, "upper_mark_eV": -0.7}, "P 3p": {"electrons_per_atom": 3.3, "centre_eV": -4.22, "lower_mark_eV": -10.5, "upper_mark_eV": -1.3}}, "states_at_the_fermi_level_per_eV_per_atom": 0.091, "mean_states_per_eV_per_atom_in_ranges_from_the_fermi_level": {"−1.5 to 0 eV": 0.43, "−0.3 to 0 eV": 0.14, "0 to 0.3 eV": 0.086, "0 to 1.5 eV": 0.17}, "shares_at_the_fermi_level_percent": {"Sb 5p": 73, "P 3p": 15, "Sb 5s": 7, "the rest": 6}, "states_at_the_fermi_level_per_eV_per_atom_of_its_element": {"Sb 5s": 0.019, "Sb 5p": 0.2, "P 3p": 0.02}}, "ground_state": {"method": "r²SCAN+rVV10", "program": "our DFT code", "energy_above_hull_meV_per_atom": 53, "magnetic_order": "none"}, "notes_on_the_results": {"notes": ["Within 1.5 eV of the Fermi level the density of states, per eV and atom and averaged over about 0.1 eV, is highest (0.76) at the lower end of that range. Within 1.5 eV of the Fermi level it is lowest (0.085) at +0.15 eV."]}, "run_times": {"this_property": ["Our DFT code, r²SCAN+rVV10 single point with density of states (6 atoms, 12×12×12 k-mesh, 21×21×21 k-mesh for the density of states): 75 s on 16 vCPUs (AMD EPYC)."]}}